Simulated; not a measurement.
{"formula": "TiPd6Tl", "space_group": "P4/mmm", "property": "orbital make-up of the electronic states", "method": {"name": "r²SCAN, with Löwdin's projections of the states", "program": "our DFT code", "known_error": "In our tests on 61 crystals, our DFT code and VASP agreed within 0.05 eV on a centre and 1 point on a share nine times in ten, but another choice of orbitals often changes a share by 10 to 60% of itself, and typically moves a centre by 0.1 eV, or by 0.3 for an early metal's d and 0.7 for a metal's p."}, "notes": ["Our DFT code projects the states on free atoms' orbitals, made orthogonal by Löwdin's method, and our own script averages over energy, so counts and shares are approximate.", "A shell's centre is the mean energy of the middle 80% of its filled states, over all its element's atoms, and its marks are the means around their 10% and 90% points. Its count includes its share of the bonds, so a formally empty shell has one too.", "Energies are from the Fermi level, and states are counted down to −12 eV, or −17 for Ti 3d, Tl 6s and Tl 6p. A shell may have gaps between its marks, so its centre is a mean and needn't be a level. Weight in a distant band can pull a mark far out, and the centre too.", "Densities of states are of both spins, and are converged to about 5%, except beside narrow peaks and in dips. Those at the Fermi level are averaged over about 0.1 eV, so beside a steep edge they take in its tail.", "The rest of the states lies in shells that aren't named, such as most elements' outer s, or in no orbital, as between the atoms. Most metals' empty p shells aren't projected on, so their neighbours' counts and shares take in part of that weight.", "These states are calculated without spin–orbit coupling, which would split Tl 6p."], "structure": {"cell": {"a": 3.968, "c": 7.962}, "sites": [["Ti", "1a", 0, 0, 0], ["Pd", "1c", 0.5, 0.5, 0], ["Pd", "1d", 0.5, 0.5, 0.5], ["Pd", "4i", 0, 0.5, 0.2343], ["Tl", "1b", 0, 0, 0.5]], "relaxed_in": "r²SCAN", "starting_structure": "a calculated one from the Alexandria database"}, "values": {"filled_shells": {"Ti 3d": {"electrons_per_atom": 2.6, "centre_eV": -2.55, "lower_mark_eV": -4.7, "upper_mark_eV": -0.6}, "Pd 4d": {"electrons_per_atom": 9.3, "centre_eV": -2.75, "lower_mark_eV": -4.6, "upper_mark_eV": -0.9}, "Tl 6s": {"electrons_per_atom": 1.4, "centre_eV": -6.74, "lower_mark_eV": -8.7, "upper_mark_eV": -0.9}, "Tl 6p": {"electrons_per_atom": 1.8, "centre_eV": -3.6, "lower_mark_eV": -5.7, "upper_mark_eV": -1.1}}, "states_at_the_fermi_level_per_eV_per_atom": 0.31, "mean_states_per_eV_per_atom_in_ranges_from_the_fermi_level": {"−1.5 to 0 eV": 1.1, "−0.3 to 0 eV": 0.63, "0 to 0.3 eV": 0.19, "0 to 1.5 eV": 0.63}, "shares_at_the_fermi_level_percent": {"Pd 4d": 62, "Ti 3d": 14, "Tl 6p": 5, "Tl 6s": 1, "the rest": 19}, "states_at_the_fermi_level_per_eV_per_atom_of_its_element": {"Ti 3d": 0.34, "Pd 4d": 0.25, "Tl 6s": 0.026, "Tl 6p": 0.11}}, "ground_state": {"method": "r²SCAN", "program": "our DFT code", "energy_above_hull_meV_per_atom": 0, "magnetic_order": "none"}, "notes_on_the_results": {"notes": ["Within 1.5 eV of the Fermi level the density of states, per eV and atom and averaged over about 0.1 eV, is highest (1.77) at the lower end of that range. Within 1.5 eV of the Fermi level it is lowest (0.18) at +0.25 eV."]}, "run_times": {"this_property": ["Our DFT code, r²SCAN single point with density of states (8 atoms, 405 k-points, 2,601-point k-mesh for the density of states): 23 s on 16 vCPUs (Intel Xeon)."]}}